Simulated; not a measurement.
{"formula": "Hf3Mo2Pd", "space_group": "Cmmm", "property": "optical response and colour of a metal", "method": {"name": "r²SCAN", "program": "dft", "known_error": "In our tests on 21 metals, its reflectance near 633 nm missed the measured one by 4 percentage points in the median, but by 19 to 28 in copper, TiN and AuAl₂, and in an earlier test by 38 in VN."}, "notes": ["The spectrum is that of independent particles, without local fields or spin–orbit coupling. The free electrons' damping isn't calculated, but taken as 0.1 eV. The transitions between bands are smeared by 0.1 eV, and their lifetimes, which would smooth peaks and dips, are left out.", "A reflectance is a flat surface's at normal incidence, and the colour is that of its mirror reflection in daylight. They and ε are means over polarisations. The film is free-standing and has that mean ε, and the sunlight is AM1.5G. The sphere is far smaller than the wavelength, and a value for a range is a mean over photon energy. The dip is the lowest clear local minimum from 390 to 750 nm, and its place is only rough.", "The lowest plasmon is taken as the first energy at which ε₁ rises through zero with an ε₂ under 2, or under 5 if that zero is sharp. The strongest peak of energy loss can lie far higher. Over 8 eV ε₁ often grazes zero, so the plasmon can be many eV wide, and another zero could have counted. Its energy hasn't been tested against measurement."], "structure": {"cell": {"a": 4.744, "b": 13.812, "c": 3.302}, "sites": [["Hf", "2a", 0, 0, 0], ["Hf", "4i", 0, 0.3298, 0], ["Mo", "4j", 0, 0.1651, 0.5], ["Pd", "2c", 0.5, 0, 0.5]], "relaxed_in": "r²SCAN", "starting_structure": "a calculated one from the Alexandria database"}, "values": {"unscreened_plasma_energy_of_free_electrons_eV": 5.13, "least_unscreened_plasma_energy_over_polarisations_eV": 4.64, "polarisation_of_plasmon_and_onset": "along c", "lowest_plasmon_eV": 13.19, "interband_onset_eV": null, "reflectance_percent": {"450 nm": 44, "550 nm": 54, "633 nm": 55, "650 nm": 56}, "permittivity_at_633_nm": {"ε1": -2.7, "ε2": 18}, "dip_in_reflectance": {"wavelength_nm": 450, "reflectance_percent": 44}, "interband_ε2": {"0.5 eV": 83, "0.75 eV": 44, "1 eV": 43, "1.25 eV": 33, "1.5 eV": 24, "2 eV": 17, "3 eV": 15, "5 eV": 11}, "plasmonic_quality_−ε1/ε2_at_633_nm": 0.15, "colour_CIELAB": {"L*": 78, "a*": -2, "b*": 8, "C*": 8}, "sunlight_absorbed_by_an_opaque_piece_percent": 38, "daylight_through_a_10_nm_film_percent": 25, "width_of_hyperbolic_range_eV": 0.0, "absorption_of_a_small_sphere_in_water_um2_per_um3": {"400 to 700 nm": 15, "700 to 1350 nm": 4.7}, "mean_interband_ε2_from_800_to_2500_nm": 41}, "ground_state": {"method": "r²SCAN", "program": "dft", "energy_above_hull_meV_per_atom": 69, "magnetic_order": "none"}, "notes_on_the_results": {"notes": ["The free electrons' plasma energy is 5.13 eV (4.6 along a, 4.7 along b and 6.0 along c). The plasmon is given for light polarised along c, where the crystal conducts best. That polarisation's ε₁ first rises through zero at 2.68 eV, but with an ε₂ of 12 that is too damped to count as a plasmon. The lowest zero that is sharp, or has little loss, is the plasmon at 13.19 eV.", "Up to 8 eV, the mean ε₂ of the transitions between bands has a local peak of 18 at 3.8 eV. For light polarised along c, the ε₂ of the transitions between bands is already over 1 at 0.3 eV, the lowest energy that is looked at, so no onset is given. A clear window, in which it stays under 1 just above the plasmon, is looked for only where the plasmon lies under 5 eV.", "At 633 nm, depending on the polarisation, it reflects 54% along a, 53% along b and 57% along c, a contrast of 4 points.", "The absorption of a small sphere of it in water has no strong, clear peak between 0.5 and 5 eV, but rises to 49 μm² per μm³ by 5 eV. The sphere's plasmon needs ε₁ near −3.5 and a small ε₂.", "From 2.31 eV to 2.68 eV, ε₁ is negative for one polarisation and positive for another, and that is the widest of several such stretches. But to count as hyperbolic it has to be larger in size than ε₂ in both, and no such range is 0.05 eV wide. Within that stretch it comes nearest at 2.57 eV, where ε is 2.3 + 13i along a, 0.04 + 15i along b and −2.3 + 12i along c."]}, "run_times": {"this_property": ["r²SCAN single point with independent-particle optics (6 atoms, 560 k-points, 140-point k-mesh for the optics, 127 bands, k·p interpolation between the k-points): 63 s on 4 vCPUs (AMD EPYC)."]}}